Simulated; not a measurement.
{"formula": "Sc2Pt2SbAs", "space_group": "Pm", "property": "orbital make-up of the electronic states", "method": {"name": "r²SCAN, with Löwdin's projections of the states", "program": "our DFT code", "known_error": "In our tests on 61 crystals, our DFT code and VASP agreed within 0.05 eV on a centre and 1 point on a share nine times in ten, but another choice of orbitals often changes a share by 10 to 60% of itself, and typically moves a centre by 0.1 eV, or by 0.3 for an early metal's d and 0.7 for a metal's p."}, "notes": ["Our DFT code projects the states on free atoms' orbitals, made orthogonal by Löwdin's method, and our own script averages over energy, so counts and shares are approximate.", "A shell's centre is the mean energy of the middle 80% of its filled states, over all its element's atoms, and its marks are the means around their 10% and 90% points. Its count includes its share of the bonds, so a formally empty shell has one too.", "Energies are from the valence-band top, and states are counted down to −12 eV, or −17 for Sc 3d, Sb 5s, Sb 5p, As 4s and As 4p. A shell may have gaps between its marks, so its centre is a mean and needn't be a level. Weight in a distant band can pull a mark far out, and the centre too.", "The shares of the highest filled and the lowest empty state are means over any states that are degenerate with them. Those within 0.3 eV can differ, since a flatter band nearby can outweigh that state.", "The rest of the states lies in shells that aren't named, such as most elements' outer s, or in no orbital, as between the atoms. At the lowest empty state it is so large that the named shells are a poor description. Most metals' empty p shells aren't projected on, so their neighbours' counts and shares take in part of that weight.", "The d shell of Sc is wide enough to take in part of the neighbours' states, so its weight in the filled states can be too high.", "These states are calculated without spin–orbit coupling, which would split Pt 5d and Sb 5p, and could mix or swap the make-up of the band edges.", "The remaining notes are on the crystal's structure and ground state.", "With spin–orbit coupling a gap in r²SCAN is usually too narrow, so it needn't be nearer the real one than the gap without."], "caution": "The crystal's structure or ground state is in some doubt; see the notes after the results.", "values": {"filled_shells": {"Sc 3d": {"electrons_per_atom": 1.8, "centre_eV": -2.81, "lower_mark_eV": -6.6, "upper_mark_eV": -0.8}, "Pt 5d": {"electrons_per_atom": 9.0, "centre_eV": -4.22, "lower_mark_eV": -5.6, "upper_mark_eV": -2.5}, "Sb 5s": {"electrons_per_atom": 1.6, "centre_eV": -10.47, "lower_mark_eV": -11.2, "upper_mark_eV": -5.0}, "Sb 5p": {"electrons_per_atom": 3.7, "centre_eV": -3.92, "lower_mark_eV": -6.3, "upper_mark_eV": -1.2}, "As 4s": {"electrons_per_atom": 1.7, "centre_eV": -11.83, "lower_mark_eV": -12.4, "upper_mark_eV": -6.7}, "As 4p": {"electrons_per_atom": 3.9, "centre_eV": -3.93, "lower_mark_eV": -6.3, "upper_mark_eV": -1.4}}, "shares_within_0.3_eV_of_the_valence_band_top_percent": {"Sc 3d": 66, "Sb 5p": 11, "As 4p": 9, "Pt 5d": 5, "the rest": 9}, "shares_within_0.3_eV_of_the_conduction_band_bottom_percent": {"Sc 3d": 25, "As 4s": 21, "Sb 5s": 11, "Pt 5d": 2, "Sb 5p": 2, "As 4p": 2, "the rest": 38}, "shares_of_the_highest_filled_state_percent": {"Sc 3d": 77, "Sb 5p": 8, "As 4p": 4, "Pt 5d": 1, "the rest": 10}, "shares_of_the_lowest_empty_state_percent": {"As 4s": 27, "Sb 5s": 17, "Sc 3d": 6, "Sb 5p": 1, "Pt 5d": 1, "As 4p": 1, "the rest": 47}}, "structure": {"cell": {"a": 10.818, "b": 4.419, "c": 10.82, "beta": 109.51}, "sites": [["Sc", "1a", 0, 0, 0], ["Sc", "1a", 0.2412, 0, 0.7442], ["Sc", "1a", 0.4882, 0, 0.4928], ["Sc", "1a", 0.7365, 0, 0.2499], ["Sc", "1b", 0.1224, 0.5, 0.3723], ["Sc", "1b", 0.3654, 0.5, 0.124], ["Sc", "1b", 0.611, 0.5, 0.8658], ["Sc", "1b", 0.8673, 0.5, 0.6249], ["Pt", "1a", 0.2439, 0, 0.4957], ["Pt", "1a", 0.489, 0, 0.2481], ["Pt", "1a", 0.7413, 0, 0.9964], ["Pt", "1a", 0.9957, 0, 0.7515], ["Pt", "1b", 0.121, 0.5, 0.1237], ["Pt", "1b", 0.3614, 0.5, 0.8678], ["Pt", "1b", 0.6121, 0.5, 0.616], ["Pt", "1b", 0.8632, 0.5, 0.3731], ["Sb", "1a", 0.4894, 0, 0.9955], ["Sb", "1a", 0.7409, 0, 0.7459], ["Sb", "1a", 0.9916, 0, 0.4973], ["Sb", "1b", 0.8664, 0.5, 0.1223], ["As", "1a", 0.2439, 0, 0.2479], ["As", "1b", 0.1186, 0.5, 0.873], ["As", "1b", 0.366, 0.5, 0.6195], ["As", "1b", 0.6145, 0.5, 0.372]], "relaxed_in": "r²SCAN", "starting_structure": "a calculated one from the Open Quantum Materials Database"}, "ground_state": {"method": "r²SCAN", "program": "our DFT code", "energy_above_hull_meV_per_atom": 23, "magnetic_order": "none"}, "notes_on_the_results": {"notes": ["The remaining notes are on the crystal's structure and ground state.", "Without spin–orbit coupling, a narrow gap in r²SCAN of a compound of Sb, Te, Hg or Tl can be too wide as well as too narrow."]}, "run_times": {"this_property": ["Our DFT code, r²SCAN single point with density of states (24 atoms, 63 k-points, 468-point k-mesh for the density of states): 4.3 min on 16 vCPUs (AMD EPYC)."]}}